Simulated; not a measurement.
{"material": "amorphous Si₃₅Al₂₆Mg₂₃B₁₆ oxynitride with 47% N", "nominal_atomic_percent": {"Al": 11.49, "B": 7.07, "Mg": 10.16, "N": 26.23, "O": 29.58, "Si": 15.47}, "how_its_cells_were_made": "The learned potential PET-MAD-S 1.6 cooled 6 melts of about 100 atoms (starting temperature 3800 to 4200 K) at 100 to 120 K/ps, with its pressure corrected to DFT's, to 45% of their starting temperature, and then to 300 K in a few ps. VASP, in r²SCAN+rVV10 without spin, then relaxed each glass's atoms and volume at 0 K. Springs kept the hot anions from pairing. So fast a quench leaves more disorder than a real glass has, and the composition may really crystallise or unmix.", "cell": "Number 2 of 6. One cell's values scatter about the glass's.", "atoms_in_the_cell": {"Al": 11, "B": 7, "Mg": 11, "N": 26, "O": 29, "Si": 15}, "structure": {"method": "A learned potential's quench, last relaxed in r²SCAN+rVV10 by our DFT code.", "cubic_cell_side_angstrom": 10.329, "positions_angstrom": {"Al": [[9.96, 3.59, 6.31], [7.69, 7.57, 2.18], [8.4, 3.81, 10.13], [6.62, 4.02, 7.58], [3.66, 8.68, 6.86], [9.3, 6.59, 6.32], [9.6, 0.88, 10.31], [1.31, 1.81, 7.84], [7.51, 2.77, 2.77], [1.78, 1.89, 0.36], [5.57, 2.6, 4.73]], "B": [[7.98, 1.59, 6.14], [5.48, 9.32, 1.92], [1.09, 5.65, 5.27], [4.06, 7.56, 4.94], [0.09, 3.9, 1.38], [10.2, 8.87, 1.33], [1.91, 8.06, 0.46]], "Mg": [[0.17, 6.36, 1.26], [3.0, 0.11, 3.93], [1.23, 3.41, 3.47], [5.92, 0.52, 6.8], [3.21, 5.11, 0.93], [7.53, 5.19, 4.77], [4.19, 5.16, 6.42], [6.65, 0.86, 9.78], [0.93, 9.36, 8.76], [4.92, 2.5, 1.43], [7.21, 0.23, 3.6]], "N": [[1.03, 1.28, 3.87], [4.02, 9.13, 2.39], [1.63, 0.62, 6.43], [9.53, 7.96, 2.4], [9.91, 9.41, 4.97], [5.02, 4.73, 1.96], [9.46, 1.83, 6.04], [10.27, 4.51, 0.03], [0.44, 2.5, 1.52], [7.78, 7.66, 6.09], [4.28, 1.32, 5.15], [5.46, 10.1, 0.74], [0.84, 1.01, 9.36], [7.59, 3.92, 1.43], [2.59, 3.51, 9.97], [0.2, 6.68, 4.84], [0.51, 8.17, 0.2], [3.09, 2.31, 7.68], [2.45, 6.98, 1.27], [7.55, 4.83, 8.92], [4.74, 7.31, 6.21], [7.51, 0.23, 5.6], [6.88, 2.39, 6.7], [10.32, 10.27, 1.5], [3.83, 6.71, 3.8], [6.97, 6.62, 0.74]], "O": [[7.12, 3.46, 4.29], [3.16, 1.17, 1.23], [7.16, 6.15, 3.15], [4.12, 10.23, 7.38], [2.71, 4.4, 2.81], [6.61, 8.94, 2.65], [8.36, 2.07, 9.89], [8.43, 9.89, 10.11], [8.86, 4.91, 6.2], [6.35, 5.36, 6.35], [0.89, 4.28, 5.19], [4.55, 4.19, 4.72], [5.98, 1.77, 2.97], [2.02, 5.68, 8.81], [0.04, 6.82, 7.64], [6.71, 9.8, 8.27], [5.1, 2.31, 9.78], [2.75, 9.13, 10.3], [6.01, 6.97, 8.37], [0.6, 3.55, 7.87], [1.64, 8.51, 3.32], [2.28, 8.12, 7.79], [8.68, 1.46, 2.96], [8.3, 7.55, 9.01], [3.37, 8.77, 5.09], [2.17, 5.95, 6.22], [9.22, 9.46, 7.57], [4.81, 4.23, 8.06], [0.02, 4.72, 2.45]], "Si": [[1.21, 4.31, 9.24], [3.0, 7.74, 2.68], [3.97, 3.06, 8.87], [3.78, 10.01, 0.89], [6.31, 6.96, 6.77], [7.2, 6.41, 9.4], [0.33, 0.7, 5.33], [4.1, 5.0, 3.37], [6.64, 5.28, 1.77], [10.27, 1.2, 2.57], [0.14, 8.12, 3.91], [1.6, 6.67, 7.61], [8.08, 9.12, 8.75], [3.32, 1.13, 6.51], [8.52, 9.27, 6.02]]}}, "density": {"method": "The volume that VASP's r²SCAN+rVV10 gave after the learned potential's quench.", "known_error": "It was 4% from the measured density (root mean square) in 45 oxide glasses and dense films.", "g_per_cm3": 2.85}, "thermal_conductivity": {"method": "Calculated by the harmonic theory of Allen and Feldman, in r²SCAN+rVV10 without spin, by our plane-wave PAW DFT code. That relaxed the cell's atoms again at its volume, to 0.003 eV/Å, and found its force constants by perturbation theory, at 500 eV and Γ. They were interpolated to 4×4×4 wavevectors, with the long-ranged forces of the Born charges. A mode's diffusivity sums its couplings to the others by the heat flux, and we gave that sum's delta function a Gaussian's standard deviation of 1.6 meV, which is four spacings of the lower half of the modes. The modes have Bose–Einstein statistics, and the structure is frozen at every temperature. Anharmonicity, the long free paths of sound waves, any electrons' heat and a film's interfaces are left out.", "known_error": "It usually reads low, and it failed its check on films. For about 55 bulk oxide glasses at room temperature, it gave a median 0.8 of the measured value, and 0.65 to 1.1 for eight in ten. About a quarter of those were measured as diffusivities, which we multiplied by our own heat capacities. For 19 oxide and nitride films the median was 0.8 too, but that range was 0.5 to 1.6, and it predicted the changes between one laboratory's films no better than assuming none. In–Zn and In–Ga–Zn oxides read 0.45 to 0.75, and no oxide of Hf or Zr could be checked. Other temperatures are nearly unchecked, and the cold values can be much lower still, as Si₃N₄'s was at 100 K.", "at_300_k_w_per_m_k": 1.22, "along_x_y_and_z_at_300_k_w_per_m_k": [1.19, 1.34, 1.12], "by_temperature_w_per_m_k": {"100 K": 0.512, "150 K": 0.782, "200 K": 0.976, "250 K": 1.11, "300 K": 1.22, "400 K": 1.35, "500 K": 1.43, "600 K": 1.48}}, "dielectric_response": {"method": "Perturbation theory in r²SCAN+rVV10 by our DFT code, on a shifted 2×2×2 mesh, with the ions' part from the harmonic modes at Γ. One soft mode can dominate that part in a cell.", "known_error": "These weren't themselves checked against measurements. In 356 oxide cells both constants were a median 2% above those of a method in VASP, whose static constant erred by about 25% against measured oxides. That one was 1.6 to 1.8 times too high for five of nine films with much La or Zr, and only 0.4 to 0.6 of the four highest measured constants, those of Nb₂O₅, SrTa₂O₆, LaLuO₃ and a bismuth borate.", "electronic_dielectric_constant": 3.27, "static_dielectric_constant": 9.61, "mean_born_charges_e": {"Al": 2.66, "B": 2.03, "Mg": 2.09, "N": -2.24, "O": -1.88, "Si": 3.09}}, "run_times": ["r²SCAN+rVV10 relaxation, perturbation theory with a field and Allen–Feldman sums in our DFT code (99 atoms): 377 s on 16 vCPUs (AMD EPYC)."]}